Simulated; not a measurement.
{"fragment": "SiH3", "formula": "SiH3", "covered_by": "CO*, 4 in the cell, or 3.0 a nm²", "face": "Mo₃Si(110)", "about": "Part of a network of reactions for the thermal atomic layer deposition of Mo3Si on itself. The slab was cut from the crystal at rev-vdW-DF2's lattice (a = 4.891 Å), and is 6.7 Å thick, with its lowest 44% of atoms held and Si outermost. In rev-vdW-DF2 it had the lowest surface energy of 15 endings of 5 low-index faces that aren't polar, each in its smallest cell, at chemical potentials midway between those of the film's equilibria with its two neighbouring solids. In rev-vdW-DF2's tests of this slab with Cl, CO and an adatom, a finer k-mesh than the energies' moved an energy of adsorption by up to 0.008 eV (0.5%), a wider cell (where the site was the same) by 0.005 eV (0.3%), and more held layers by 0.05 eV (3.1%), where the percentages are of those energies' mean size.", "method": "Plane-wave PAW DFT in our DFT code. rev-vdW-DF2 made the structures and vibrations, from starts that learned potentials proposed, and r²SCAN+rVV10, optB88-vdW and RPBE are single points on those structures. optB88-vdW is close kin to rev-vdW-DF2, so their agreement shows little. RPBE has no dispersion, so it binds large fragments too weakly, to the slab and to each other. A star marks what is adsorbed. Energies are electronic, with no zero-point energy unless they say so. PET-MAD ran with D3 dispersion. The slab is Mo48Si24, with its lowest 32 atoms held, in a cell of 1.35 nm² by 22.5 Å, with a dipole correction. Its k-mesh is 2×2 shifted for structures and 3×3 shifted for energies, which are extrapolated from a Gaussian smearing of 0.2 eV. Each energy had a search for lower electronic states. rev-vdW-DF2's also tested for a magnet, and the other methods have spin only where it found one. In a bond or a structure the slab's atoms are marked (s) and the layer's (l), and z is from the slab's highest atom under the layer alone. Atoms count as bonded within 1.22 times the sum of their covalent radii plus 0.1 Å, and hollows of different stacking aren't told apart. Wavenumbers are with the slab held still, so by the reduced mass the stretch of a bond to one of its atoms is too low, by up to about half where that atom is much the lighter. The layer is held still too, so the stretch of a heavy atom's bond to one of its light atoms can be several times too low. The layer's copies are spectators, and whatever the equation names is added to them. Every structure has that same count, which stay whole on the slab but are arranged anew, and its energy is taken against the layer alone, as its own search arranged it, which needn't be the lowest way. What is added can squeeze the spectators into the rest of a small cell, which can cost more than on a wide face at this coverage. Only a metal atom that is added, bare or in a complex, may bond to spectators, and not if one of its ligands is their like. Any other bond to one counts as another species, and so as another step. Whether such a layer would form, or last at a process's temperature, isn't tested here.", "the_layer_alone_in_rev-vdW-DF2": {"copies_by_their_bonds": {"C to 1 Mo": 4}}, "known_errors": ["Against 9 binding energies of H, O and small molecules on Ru, Rh and Ir, derived from measurements, the mean absolute error was 0.33 eV (29% of the mean size) in rev-vdW-DF2, 0.49 (43%) in r²SCAN+rVV10, 0.33 (29%) in optB88-vdW and 0.29 (25%) in RPBE. In rev-vdW-DF2, all of them were too strong. RPBE's error is mostly that of NH₃ and two alkanes, which it binds too weakly or not at all. In rev-vdW-DF2, 7 differences between them of over 0.2 eV (0.61 on average) were 25% off, and 100% had the right sign. So rev-vdW-DF2 missed our pass mark (0.2 eV and 25%, with differences under 50% off and 85% right in sign). Trends between faces are barely tested. No measured case had a halogen, a precursor or a large ligand, or was on Mo or a compound.", "That check is of clean faces. Among spectators only two values were checked, water's binding among O on Ru and CO's barrier to burning among O on Rh (with 0.44 of a layer, against the measured 0.5), and the mean absolute error was 0.18 eV (20% of the mean size) in rev-vdW-DF2, 0.33 (37%) in r²SCAN+rVV10, 0.18 (21%) in optB88-vdW and 0.27 (30%) in RPBE. These are too few for a pass.", "A lower arrangement may exist. A fragment that is no step's reactant has seldom had such a start.", "Of 161 random states and tops on covered faces, a search twice as long from another seed found one lower by over 0.1 eV for 29 (18%), by 1.12 eV at most, and only a higher one for 25. It found one for 1 of the 2 that had none.", "In 14 random cases with no spin in the narrower cells, VASP's r²SCAN+rVV10 gave the saddles' heights over their two ends within 0.008 eV of this program's on average (1.0% of their mean size), and 0.04 eV at worst."], "search": "The learned potential PET-MAD relaxed 64 starts, and then 32 changes to the lowest. Some were set aside, as it bonded to a spectator (4 starts). Another learned potential relaxed the lowest again. DFT relaxed 5 of the proposed structures.", "reaction": "SiH4(g) → SiH3* + 0.5 H2(g)", "its_energy_eV": {"covered": {"rev-vdW-DF2": -1.17, "r²SCAN+rVV10": -1.29, "optB88-vdW": -0.97, "RPBE": -0.68, "range": "0.61 eV, 59% of their mean size (0.32 eV without RPBE)", "signs": "agree"}, "clean": {"rev-vdW-DF2": -1.18, "r²SCAN+rVV10": -1.31, "optB88-vdW": -0.98, "RPBE": -0.67}}, "rise_from_the_clean_face_eV": {"rev-vdW-DF2": 0.01, "r²SCAN+rVV10": 0.02, "optB88-vdW": 0.01, "RPBE": 0.0, "range": "0.02 eV, of values near zero (0.01 eV without RPBE)", "signs": "too near zero to tell"}, "in_rev-vdW-DF2": {"bonded": "Si to 2 Mo and 2 Si; H to 1 Mo (×2)", "bonded_on_the_clean_face": "Si to 2 Mo and 2 Si; H to 1 Mo (×2)", "bonds_to_the_slab_Å": {"Si1–Si(s)": [2.49, 2.59], "Si1–Mo(s)": [2.5, 2.51], "H2–Mo(s)": [1.8], "H4–Mo(s)": [1.8]}, "own_bonds_Å": {"Si1–H2": 1.77, "Si1–H3": 1.48, "Si1–H4": 1.75}, "bader_charge_e": -0.29, "bader_charges_e": {"Si1": 1.24, "H2": -0.46, "H3": -0.59, "H4": -0.47}, "work_function_eV": {"the_layer_alone": 5.27, "with_it": 5.1}, "wavenumbers_cm-1": "105 218 341 432 567 602 669 909 1008 1597 1620 2195", "to_the_nearest_spectators_Å": ["Si1–C(l) 3.83", "Si1–C(l) 3.84", "H4–C(l) 4.85"], "structure_Å": "Si1 0.00 0.00 1.42; H2 -0.51 1.69 1.31; H3 0.03 0.01 2.90; H4 0.63 -1.62 1.30; Mo(s) 0.46 -1.57 -0.49; Mo(s) -0.33 1.59 -0.48; Si(s) -1.97 -0.64 0.03; Si(s) 2.07 0.68 0.01; C(l) -3.52 1.50 1.59; C(l) 3.61 -1.32 1.58; C(l) 4.61 -4.38 1.60"}, "run_times": ["a search for a fragment's layers with the learned potential PET-MAD (112 atoms): 2,717 s on 16 vCPUs (AMD EPYC).", "anneals by molecular dynamics, and relaxations with a learned potential, and not DFT (80 atoms): 145 s on one shared H100.", "relaxations with a learned potential, and not DFT, 2 runs (80 to 84 atoms): 1 to 2 s each on one shared H100.", "rev-vdW-DF2 relaxation of a slab in our DFT code, 10 runs (80 to 84 atoms): 59 to 220 s each on 16 vCPUs (AMD EPYC, Intel Xeon).", "rev-vdW-DF2 single point on a slab in our DFT code, with a search for lower electronic states, 3 runs (80 to 84 atoms): 21 to 701 s each on 16 vCPUs (AMD EPYC, Intel Xeon).", "a search for a fragment's poses with the learned potential PET-MAD (76 atoms): 140 s on 16 vCPUs (AMD EPYC).", "a search for a fragment's poses among spectators with the learned potential PET-MAD (84 atoms): 249 s on 16 vCPUs (Intel Xeon).", "r²SCAN+rVV10 single point on a slab in our DFT code, with a search for lower electronic states, 2 runs (80 to 84 atoms): 163 to 187 s each on 16 vCPUs (AMD EPYC).", "optB88-vdW single point on a slab in our DFT code, with a search for lower electronic states, 2 runs (80 to 84 atoms): 62 to 81 s each on 16 vCPUs (AMD EPYC, Intel Xeon).", "RPBE single point on a slab in our DFT code, with a search for lower electronic states, 2 runs (80 to 84 atoms): 64 s each on 16 vCPUs (AMD EPYC).", "rev-vdW-DF2 force constants of an adsorbate by finite differences in our DFT code (84 atoms): 1,092 s on 16 vCPUs (Intel Xeon)."]}